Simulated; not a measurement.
{"formula": "Ca4TiN4", "space_group": "P-1", "property": "phonon spectrum", "method": {"name": "harmonic phonons by finite displacements in r²SCAN", "program": "The DFT code for the forces and phonopy 4.13 for the interpolation, with our own scripts for the force constants and sums", "known_error": "In our tests of r²SCAN on insulators without moments, the highest optical frequency at Γ, without any longitudinal shift, was typically 1.3% from the measured one (91 crystals) and the entropy at 298 K 1.2% (62), with nine in ten within about 6 and 4%, but one soft polar mode was 30% too low."}, "notes": ["The force constants are from frozen waves at 8 distinct wavevectors, on a superlattice that is at least 11 Å across.", "The LO–TO splitting is from Born charges and ε∞ found by perturbation theory with r²SCAN.", "The optical frequencies at Γ are without the shift of the longitudinal modes.", "The sums over the modes are given whether or not the crystal survives to each temperature, and leave out anharmonicity and thermal expansion.", "An instability between the calculated wavevectors could be missed, as could a weak one to a uniform strain.", "The Debye temperature is that of a Debye spectrum with the same mean frequency, and can lie far from the usual one, which rests on the sound waves.", "The dispersion's lines are in the reciprocal axes of the conventional cell, and run from Γ up to the wave that doubles the primitive cell. A point with * is interpolated, which is least sure for the lowest branches, and can make a real mode imaginary. At ζ = 0 the longitudinal modes have their shift for that direction.", "Wavevectors q are in the reciprocal axes of the conventional cell.", "The remaining notes are on the crystal's structure and ground state.", "The gap in r²SCAN is typically 20 to 30% too narrow, by our tests."], "structure": {"cell": {"a": 5.972, "b": 6.009, "c": 8.957, "alpha": 71.69, "beta": 79.55, "gamma": 67.97}, "sites": [["Ca", "2i", 0.2287, 0.4204, 0.3231], ["Ca", "2i", 0.2358, 0.9543, 0.1063], ["Ca", "2i", 0.2611, 0.7703, 0.5189], ["Ca", "2i", 0.2706, 0.5191, 0.9274], ["Ti", "2i", 0.284, 0.1523, 0.7435], ["N", "2i", 0.0294, 0.2916, 0.8898], ["N", "2i", 0.1186, 0.1674, 0.5718], ["N", "2i", 0.482, 0.3649, 0.696], ["N", "2i", 0.487, 0.824, 0.8639]], "relaxed_in": "r²SCAN", "starting_structure": "a measured one from the Crystallography Open Database"}, "values": {"has_imaginary_modes": false, "highest_frequency_cm-1": 729, "optical_frequencies_at_gamma_cm-1": [87, 130, 140, 147, 156, 167, 170, 181, 191, 199, 204, 205, 207, 215, 229, 235, 240, 241, 253, 260, 265, 271, 282, 291, 292, 297, 303, 308, 315, 326, 336, 337, 358, 381, 392, 399, 406, 412, 419, 442, 456, 462, 478, 539, 546, 562, 571, 594, 670, 708, 717], "highest_longitudinal_frequency_at_gamma_cm-1": 729, "frequencies_at_zone_boundary_cm-1": {"q = (0, 0, 1/2)": [56, 70, 91, 94, 95, 125, 140, 148, 165, 169, 171, 186, 188, 192, 201, 219, 224, 225, 243, 245, 248, 257, 260, 268, 272, 281, 292, 296, 302, 307, 312, 330, 330, 337, 345, 358, 388, 394, 405, 405, 421, 423, 448, 451, 471, 473, 543, 544, 571, 572, 678, 689, 712, 717], "q = (1/2, 0, 0)": [76, 104, 114, 127, 132, 140, 161, 161, 163, 176, 185, 194, 196, 205, 207, 220, 220, 230, 230, 235, 241, 250, 258, 264, 277, 278, 288, 294, 301, 307, 312, 316, 320, 324, 340, 352, 377, 379, 387, 398, 417, 432, 443, 456, 463, 474, 548, 576, 589, 634, 645, 660, 708, 724], "q = (0, 1/2, 1/2)": [90, 105, 108, 129, 139, 142, 155, 163, 167, 170, 175, 181, 187, 202, 208, 218, 227, 234, 235, 246, 253, 254, 254, 264, 270, 273, 279, 290, 292, 298, 300, 319, 324, 331, 346, 346, 366, 387, 398, 410, 423, 435, 440, 459, 464, 470, 566, 572, 584, 612, 613, 688, 712, 713], "q = (1/2, 0, 1/2)": [94, 110, 119, 129, 133, 146, 150, 155, 161, 170, 177, 182, 187, 202, 211, 221, 224, 234, 236, 239, 246, 250, 259, 260, 271, 273, 289, 295, 299, 303, 311, 319, 323, 332, 340, 346, 370, 383, 385, 410, 424, 431, 448, 452, 470, 472, 550, 555, 600, 618, 645, 666, 711, 720], "q = (1/2, 1/2, 0)": [96, 106, 115, 121, 122, 132, 141, 145, 157, 172, 182, 190, 200, 200, 208, 210, 215, 219, 226, 227, 235, 252, 253, 264, 280, 282, 285, 289, 302, 302, 314, 319, 319, 323, 336, 342, 363, 378, 398, 402, 426, 440, 451, 462, 479, 483, 548, 551, 602, 614, 637, 645, 719, 720], "q = (0, 1/2, 0)": [99, 111, 119, 128, 135, 141, 146, 160, 163, 177, 183, 189, 192, 198, 210, 210, 221, 223, 229, 235, 242, 243, 264, 268, 275, 284, 286, 294, 296, 302, 317, 319, 319, 334, 334, 335, 379, 383, 392, 399, 425, 431, 441, 456, 459, 491, 568, 569, 574, 607, 641, 673, 712, 716], "q = (1/2, 1/2, 1/2)": [100, 102, 120, 121, 125, 136, 140, 149, 155, 165, 178, 184, 190, 205, 205, 209, 218, 225, 226, 233, 239, 247, 257, 259, 271, 275, 278, 291, 294, 303, 304, 307, 327, 329, 349, 355, 373, 382, 397, 398, 421, 437, 448, 456, 470, 497, 547, 553, 594, 621, 629, 659, 717, 720]}, "dispersion_cm-1": {"(ζ, 0, 0)": {"ζ = 0": [0, 0, 0, 87, 132, 140, 148, 157, 167, 170, 181, 191, 199, 204, 205, 211, 215, 232, 235, 240, 242, 260, 265, 271, 273, 291, 291, 292, 303, 308, 315, 325, 328, 337, 346, 358, 383, 392, 400, 407, 412, 419, 442, 462, 470, 480, 546, 548, 571, 589, 670, 677, 708, 729], "ζ = 1/4*": [56, 63, 91, 116, 130, 144, 150, 160, 166, 171, 174, 191, 193, 203, 208, 213, 218, 227, 236, 243, 246, 254, 262, 270, 273, 284, 293, 295, 299, 306, 315, 320, 325, 330, 333, 359, 378, 389, 393, 399, 421, 434, 438, 455, 464, 476, 548, 561, 584, 606, 657, 674, 707, 727], "ζ = 1/2": [76, 104, 114, 127, 132, 140, 161, 161, 163, 176, 185, 194, 196, 205, 207, 220, 220, 230, 230, 235, 241, 250, 258, 264, 277, 278, 288, 294, 301, 307, 312, 316, 320, 324, 340, 352, 377, 379, 387, 398, 417, 432, 443, 456, 463, 474, 548, 576, 589, 634, 645, 660, 708, 724]}, "(0, ζ, 0)": {"ζ = 0": [0, 0, 0, 87, 131, 140, 148, 158, 167, 170, 181, 191, 199, 204, 205, 215, 217, 230, 235, 240, 243, 254, 260, 265, 271, 291, 291, 292, 303, 305, 308, 321, 332, 337, 358, 359, 382, 392, 403, 412, 413, 419, 442, 457, 462, 479, 546, 562, 571, 592, 670, 673, 708, 719], "ζ = 1/4*": [58, 66, 97, 112, 131, 144, 144, 154, 169, 173, 184, 187, 195, 202, 206, 213, 220, 221, 229, 243, 247, 252, 259, 269, 275, 279, 286, 298, 303, 304, 307, 322, 333, 336, 339, 346, 379, 388, 400, 400, 422, 427, 440, 452, 466, 483, 555, 566, 574, 599, 656, 675, 709, 718], "ζ = 1/2": [99, 111, 119, 128, 135, 141, 146, 160, 163, 177, 183, 189, 192, 198, 210, 210, 221, 223, 229, 235, 242, 243, 264, 268, 275, 284, 286, 294, 296, 302, 317, 319, 319, 334, 334, 335, 379, 383, 392, 399, 425, 431, 441, 456, 459, 491, 568, 569, 574, 607, 641, 673, 712, 716]}, "(0, 0, ζ)": {"ζ = 0": [0, 0, 0, 87, 130, 140, 150, 157, 167, 170, 181, 191, 199, 205, 205, 211, 215, 230, 235, 240, 242, 256, 260, 271, 273, 287, 291, 292, 303, 308, 314, 316, 331, 337, 355, 358, 385, 392, 400, 412, 415, 419, 442, 456, 462, 483, 542, 546, 571, 575, 670, 699, 708, 717], "ζ = 1/4*": [34, 39, 67, 94, 114, 125, 145, 154, 169, 173, 180, 186, 190, 201, 207, 209, 218, 231, 238, 241, 246, 253, 265, 267, 276, 279, 292, 296, 303, 306, 314, 321, 330, 342, 348, 358, 385, 396, 400, 412, 415, 423, 444, 452, 466, 479, 543, 545, 571, 573, 673, 694, 710, 717], "ζ = 1/2": [56, 70, 91, 94, 95, 125, 140, 148, 165, 169, 171, 186, 188, 192, 201, 219, 224, 225, 243, 245, 248, 257, 260, 268, 272, 281, 292, 296, 302, 307, 312, 330, 330, 337, 345, 358, 388, 394, 405, 405, 421, 423, 448, 451, 471, 473, 543, 544, 571, 572, 678, 689, 712, 717]}}, "density_of_states": {"bin_width_cm-1": 40, "percent_of_modes": [0, 1, 5, 9, 10, 12, 11, 12, 8, 5, 7, 6, 1, 2, 4, 2, 2, 3, 1]}, "mean_frequency_cm-1": 323, "mean_frequency_by_element_cm-1": {"Ca": 218, "Ti": 351, "N": 420}, "debye_temperature_of_the_mean_frequency_K": 619, "widest_gap_cm-1": 42, "branch_groups": [{"branches": 46, "range_cm-1": [0, 497], "kinetic_energy_percent": {"Ca": 52, "N": 38}}, {"branches": 8, "range_cm-1": [539, 729], "kinetic_energy_percent": {"N": 79, "Ti": 20}}], "zero_point_energy_meV_per_atom": 60.0, "vibrational_free_energy_meV_per_atom": {"50 K": 60, "100 K": 59, "200 K": 50, "298 K": 33, "600 K": -56, "1000 K": -230}, "vibrational_entropy_J_per_K_mol_atoms": {"50 K": 0.8, "100 K": 4.2, "200 K": 12.7, "298 K": 20.0, "600 K": 35.5, "1000 K": 47.7}, "isochoric_heat_capacity_J_per_K_mol_atoms": {"50 K": 2.3, "100 K": 8.2, "200 K": 16.3, "298 K": 20.0, "600 K": 23.5, "1000 K": 24.4}, "isochoric_specific_heat_at_298_K_J_per_g_K": 0.683, "mean_on_site_force_constant_N_per_m": {"Ca": 129, "Ti": 431, "N": 167}, "rms_displacement_along_one_axis_at_298_K_Å": {"Ca": 0.084, "Ti": 0.063, "N": 0.086}, "rms_displacement_along_one_axis_at_0_K_Å": {"Ca": 0.048, "Ti": 0.037, "N": 0.06}, "rms_displacement_by_axis_at_298_K_Å": {"Ca": {"a": 0.082, "b": 0.084, "c": 0.086}, "Ti": {"a": 0.061, "b": 0.062, "c": 0.064}, "N": {"a": 0.087, "b": 0.084, "c": 0.086}}}, "ground_state": {"method": "r²SCAN", "program": "dft", "energy_above_hull_meV_per_atom": 0, "magnetic_order": "none"}, "notes_on_the_results": {"notes": ["The zone's boundary is listed only where a wave doubles the cell. The softest mode there has 74% of its kinetic energy on Ca, 16% on N and 10% on Ti. Ca moves furthest."]}, "run_times": {"this_property": ["r²SCAN single point, 244 runs: from 12 s (18 atoms, 96 k-points) to 77 s (36 atoms, 48 k-points) on 16 vCPUs (AMD EPYC), summing to 2.2 h.", "r²SCAN DFPT permittivity and Born charges with their ground state (18 atoms, 60 k-points, further k-points of its own for the field's response): 24 s on 16 vCPUs (AMD EPYC).", "phonopy, phonon spectrum and thermal properties from given force constants (18 atoms): 10 s on 4 vCPUs (AMD EPYC).", "phonopy, phonon density of states from given force constants (18 atoms): 5 s on 4 vCPUs (AMD EPYC).", "phonopy, phonon dispersion from given force constants (18 atoms): 3 s on 4 vCPUs (AMD EPYC).", "Together these used 35 vCPU-hours."]}}